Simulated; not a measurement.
{"film": "amorphous In–Ga–Zn oxide (In:Ga:Zn = 5:1:3)", "defect": "one H in an oxygen vacancy", "method": "Plane-wave PAW DFT in VASP 6.6.1, with the potentials In_d, Ga_d_GW, Zn, O and H, at 450 eV, in a periodic amorphous cell of about 72 metal atoms, made self-consistent at the one k-point (¼, ¼, ¼). Each run begins with a rough one in PBEsol, which in a charged cell gives a BRMIX warning, as it starts from neutral atoms. Every run is a single point at a structure that r²SCAN relaxed in our DFT code, in a cell that a learned potential had quenched. A defect's structure is a minimum from a search about one site. It needn't be the lowest there, nor its charge the stable one. The cell has one defect for about 100 O, and a uniform background cancels any charge. Its O are matched to the perfect film's by the least movement, which also names any vacant site, and a distance from the defect is from the nearest of that site and its H. r²SCAN and LAK are meta-GGAs, and HSE06 is a screened hybrid. A quadrupole coupling, as NMR sees it, is C_Q = eQV_zz/h, where V_zz is the largest principal value in size of the electric field gradient at the nucleus, with the atoms at rest and no spin. η is that tensor's asymmetry, from 0 to 1, and near 1 the sign of C_Q means little. Q is 2.85783 for ²H, −25.58 for ¹⁷O, 772 for ¹¹⁵In, 107 for ⁷¹Ga and 122 for ⁶⁷Zn, in mb (Pyykkö, Mol. Phys. 116, 1328, 2018), the last good to 8%. The cores are frozen, so their polarisation is left out. The atoms described are any H, any hydroxyl's O, the nearest metal to any H on metal and, where electrons are trapped, the nearby metal or pair of metals whose spheres gain most s electrons in r²SCAN. Beside an H, those must also match the metals that hold the electrons in our DFT code. If that leaves no O or no metal, the most changed one is added, which is that within 4 Å whose 1s level the defect moves most, up or down. In, Ga and Zn count as bonded to O within 2.65, 2.35 and 2.5 Å, and to H within 2.45, 2.2 and 2.25, and H to O within 1.3.", "film's_making": "The film is modelled by 6 cubic, periodic and stoichiometric cells of 168 atoms, with no surface and no hydrogen of their own. A learned potential cooled each from a melt, at 10 K/ps from 1,900 to 700 K, at no pressure. 2 more of this film's cells were dropped for beginning to crystallise. r²SCAN relaxed the cells to zero pressure, though a cube keeps a shear stress of about 1 GPa, and aged them: it put a vacancy (neutral, and +2) or a proton at each O, or a hydride beside each metal atom, relaxed, undid that and relaxed again, and kept any form that was over 0.04 eV lower with no O–O or metal–metal bond. A wider search can still find lower ones. A sputtered or ALD film isn't made so, and its structure may differ.", "known_errors": "Against PySCF's r²SCAN with all electrons in 11 small molecules, the gradients at In, Ga and Zn were on average 10 to 12% too small with the usual potentials, and 2 to 4% with semicore ones, which free the next s and p shells. With either they were about 4% too small at O, and 3% too large at H. In four cells of amorphous InGaZnO₄, semicore potentials raised In's by 10%, Ga's by 9% and Zn's by 4%. No value here is corrected for that. In five defects' cells with the usual potentials, a cutoff of 600 eV or four k-points moved an element's in r²SCAN by under 1% on average. No larger cell was tried, and no second code has repeated a film.", "lab_check": "Against seven measured couplings of Zn, Ga and O in crystalline oxides and hydroxides, r²SCAN's median miss was 20%, which misses our bar of 15%, LAK's 20% and HSE06's 18%. r²SCAN's were 20 to 26% too small at three Ga, 43% at the one Zn, and up to 17% too large at three O. With semicore potentials, which we tried afterwards, its median miss was 18%. We found none at In or H, or in a film.", "series": "Quadrupole couplings: single H atoms in oxygen vacancies in amorphous In–Ga–Zn oxide (In:Ga:Zn = 5:1:3)", "cell": {"name": "cell 2, site 94", "atoms_with_no_defect": "In40 Ga8 Zn24 O96", "side_Å": 12.97, "film's_density_g/cm³": 6.31}, "charge": "+1", "hydrogen_is": "H on metal", "metals_about_the_vacant_site_in_the_perfect_film": "In3Zn", "atoms_within_4_Å_of_the_defect_or_described_below,_by_their_numbers_in_this_cell,_xyz_in_Å": "the vacant site: -0.65 -0.02 0.59; H 167: 0.00 0.00 0.00; In 4: 0.19 -1.80 0.37; In 6: -0.65 1.31 -1.43; O 165: -2.54 1.21 -0.33; In 33: -3.11 -0.47 0.86; O 96: -2.10 -2.15 -0.04; O 87: -0.01 -1.85 2.59; Zn 62: -1.45 -0.60 3.32; O 160: -1.44 -0.43 -2.49; O 77: -2.74 0.99 2.42; O 113: 2.83 0.96 -0.52; O 136: 2.39 -1.72 0.76; O 164: 0.16 3.10 -0.34; O 102: 0.10 -2.55 -1.80; O 140: 1.01 1.58 -2.73; In 9: -2.60 2.72 1.20; O 155: -2.93 -1.71 2.62; O 90: -0.22 0.69 4.08; In 38: 2.21 2.79 -1.45; In 8: 1.96 -1.29 3.11; O 81: 2.38 0.72 2.95; O 148: 0.43 -3.88 0.52; Zn 55: -0.29 -1.76 -3.57", "about_this_form": ["This form is a minimum in r²SCAN, but not in HSE06. Relaxing it in HSE06 in our DFT code led to another structure, with a move of 0.6 Å. All values here, HSE06's included, are at r²SCAN's structure."], "nuclei": [{"nucleus": "²H of atom 167", "is": "an H on metal", "neighbours_(and_how_many_O_each_metal_has)": "In at 1.85 Å (5 O), In at 2.05 Å (5 O); nearest O at 2.83 and 2.91 Å", "C_Q_MHz": {"r²SCAN": 0.059, "LAK": 0.061, "HSE06": 0.06}, "η": {"r²SCAN": 0.13, "LAK": 0.13, "HSE06": 0.13}}, {"nucleus": "¹⁷O of atom 165", "is": "the most changed O within 4 Å", "neighbours_(and_how_many_O_each_metal_has)": "Zn at 1.99 Å (4 O), In at 2.13 Å (5 O), In at 2.15 Å (5 O), In at 2.19 Å (5 O)", "from_the_defect_Å": 2.43, "in_the_perfect_film": "Zn at 1.92 Å (4 O), In at 2.13 Å (6 O), In at 2.17 Å (5 O), In at 2.23 Å (6 O)", "moved_from_there_Å": 0.3, "in_the_perfect_film_in_r²SCAN": {"C_Q_MHz": 0.78, "η": 0.84}, "C_Q_MHz": {"r²SCAN": 1.47, "LAK": 1.46, "HSE06": -1.47}, "η": {"r²SCAN": 0.86, "LAK": 0.76, "HSE06": 0.97}}, {"nucleus": "¹¹⁵In of atom 4", "is": "the nearest metal to an H on metal", "neighbours": "O at 2.10, 2.23, 2.24, 2.30 and 2.35 Å; H at 1.85 Å; nearest metal In at 3.12 Å", "from_the_defect_Å": 1.85, "in_the_perfect_film": "O at 2.07, 2.10, 2.17, 2.22, 2.23 and 2.61 Å; nearest metal Zn at 3.06 Å", "moved_from_there_Å": 0.14, "in_the_perfect_film_in_r²SCAN": {"C_Q_MHz": -280, "η": 0.52}, "C_Q_MHz": {"r²SCAN": -270, "LAK": -269, "HSE06": -278}, "η": {"r²SCAN": 0.32, "LAK": 0.32, "HSE06": 0.34}}], "other_atoms_within_4_Å": {"columns": "the atom (and its neighbours), its distance from the defect in Å, C_Q in MHz in the perfect film in r²SCAN, the same here in r²SCAN, LAK and HSE06, and η here in r²SCAN", "rows": ["In 6 (5 O and 1 H, was 6 O) 2.05 207 157 156 170 0.86", "In 33 (5 O, was 6 O) 2.51 -126 -96 -95 -101 0.39", "O 96 (In2Zn2, was In3Zn2) 2.65 3.51 -1.86 -1.78 -2.02 0.72", "O 87 (In3Zn) 2.78 2.78 3.40 3.22 3.58 0.34", "Zn 62 (5 O) 2.90 20.5 -29.1 -29.6 -30.1 0.91", "O 160 (In2Zn2) 2.91 2.52 2.66 2.49 2.82 0.05", "O 77 (In2Zn3) 2.96 1.33 -1.75 -1.64 -1.87 0.40", "O 113 (In3) 3.03 4.09 4.74 4.34 4.99 0.46", "O 136 (In4) 3.05 2.86 3.20 3.07 3.36 0.86", "O 164 (In3Zn) 3.12 -2.67 -2.67 -2.43 -2.87 0.61", "O 102 (In3Zn) 3.12 -1.43 1.44 1.34 1.48 0.51", "O 140 (In3) 3.31 6.46 6.41 5.88 6.73 0.59", "In 9 (5 O) 3.42 -216 229 227 241 0.80", "O 155 (InZn3) 3.49 3.47 3.13 2.92 3.28 0.38", "O 90 (In2Zn2) 3.59 2.04 2.49 2.33 2.58 0.53", "In 38 (6 O) 3.84 -139 -102 -100 -107 0.71", "In 8 (5 O) 3.85 279 254 251 268 0.38", "O 81 (In3) 3.86 6.34 6.34 5.85 6.65 0.45", "O 148 (In3) 3.94 3.62 3.76 3.49 3.98 0.58", "Zn 55 (4 O) 3.99 24.6 21.1 21.6 21.8 0.98"]}, "run_times": ["r²SCAN ground state, with core levels and field gradients, in VASP, 2 runs (168 atoms): 526 to 593 s each on 16 vCPUs (AMD EPYC, Intel Xeon).", "LAK ground state, with core levels and field gradients, in VASP (168 atoms): 1,039 s on 16 vCPUs (Intel Xeon).", "HSE06 ground state, with core levels and field gradients, in VASP (168 atoms): 3,499 s on 16 vCPUs (AMD EPYC)."]}